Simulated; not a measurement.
{"formula": "Cs2Cd3Te4", "space_group": "Ibam", "property": "relaxed structure and ground state", "method": {"name": "LAK", "program": "VASP 6.6.1", "in_general": "The crystal is relaxed with density functional theory in VASP, a plane-wave PAW code, using LAK, a meta-GGA functional, with spin. DFT starts from a learned potential's guess (PET-MAD or PET-OMat) where that lies near the starting structure, and from the starting structure too where the guess goes far. A few collinear magnetic orders are tried wherever a moment survives, and the relaxation keeps the starting symmetry unless such an order lowers it. All this is at 0 K, for perfectly ordered crystals, without zero-point energy, spin–orbit coupling, a Hubbard U or long-range dispersion forces. VASP gives the energies, forces and stresses, and our own optimiser moves the atoms and the cell, with the stress corrected for the finite cutoff.", "caveats": ["Spin–orbit coupling, which is left out, may narrow this gap. In our tests on 257 tellurides, pooled over methods from PBE and r²SCAN to hybrids and G₀W₀, it took 0.2 eV off the gap in the median, and up to 0.6."]}, "values": {"volume_Å3_per_atom": 41.2, "density_g_per_cm3": 4.99, "formation_energy_eV_per_atom": -0.893, "band_gap_eV": 2.12, "least_direct_gap_eV": 2.12, "magnetic_order": "none"}, "structure": {"cell": {"a": 6.914, "b": 13.45, "c": 15.949}, "sites": [["Cs", "8j", 0.2289, 0.3784, 0], ["Cd", "4a", 0, 0, 0.25], ["Cd", "8g", 0, 0.2741, 0.25], ["Te", "16k", 0.2244, 0.8689, 0.358]], "relaxed_in": "LAK", "starting_structure": "a measured one from the Crystallography Open Database", "before_relaxation": {"space_group": "Ibam", "cell": {"a": 6.667, "b": 13.01, "c": 15.39}, "sites": [["Cs", "8j", 0.2312, 0.378, 0], ["Cd", "4a", 0, 0, 0.25], ["Cd", "8g", 0, 0.2719, 0.25], ["Te", "16k", 0.2264, 0.8697, 0.3593]]}}, "measured": ["Measured at an unlisted temperature: a = 6.667 Å, b = 13.010 Å and c = 15.390 Å (Narducci and Ibers, Journal of Alloys and Compounds 306, 170, 2000; COD 1521662). The relaxed volume is 11.1% larger. In the measured cell, the relaxed fractional coordinates put every atom within 0.03 Å of its measured place."], "notes_on_the_results": {"notes": ["Relaxed Cs₂Cd₃Te₄: space group Ibam, 18 atoms in the primitive cell, 41.20 Å³ per atom, 4.99 g/cm³", "Neighbours: Cs has 8 Te at 4.02 to 4.16 Å [CsTe₈ cube]. Cd1 has 4 Te at 2.91 Å [CdTe₄ tetrahedron, angles 105 to 116°]. Cd2 has 4 Te (2 at 2.87 and 2 at 3.01 Å) and 2 Cd at 3.52 Å [CdTe₄ tetrahedron, angles 101 to 127°]. Te has 3 Cd (1 at 2.87, 1 at 2.91 and 1 at 3.01 Å) and 4 Cs at 4.02 to 4.16 Å.", "Formation energy: −0.893 eV per atom, from bcc Cs (space group Im-3m), hcp Cd (space group P6_3/mmc) and trigonal Te (space group P3_121).", "Magnetism: no moments survive from a start with parallel spins.", "Band gap (LAK): 2.12 eV, direct, at Γ. Spin–orbit coupling, which is left out, may narrow this gap. In our tests on 257 tellurides, pooled over methods from PBE and r²SCAN to hybrids and G₀W₀, it took 0.2 eV off the gap in the median, and up to 0.6."]}, "run_times": {"this_calculation": ["VASP, LAK single point (18 atoms, 16 k-points, spin-polarised, light settings): 11 min on 4 vCPUs (Intel Xeon).", "The learned potential PET-OMat, finite-difference Hessian to precondition DFT's relaxation, 2 runs (18 atoms): 8 s each on 4 vCPUs (Intel Xeon).", "VASP, LAK relaxation, 2 runs (18 atoms): 12 min (16 k-points, 6 steps) and 21 min (45 k-points, 4 steps) on 16 vCPUs (AMD EPYC).", "VASP, LAK single point with band energies (18 atoms, 24 k-points, bands at 52 k-points): 26 min on 16 vCPUs (AMD EPYC).", "Together these used 16 vCPU-hours."]}}